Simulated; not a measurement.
{"formula": "Ca3Ge3V2O12", "space_group": "P-1", "property": "Bader charges", "method": {"name": "r²SCAN+U (U = 1 eV on V), with Bader's analysis of the density", "program": "our DFT code", "known_error": "In our tests on over 100 crystals, our DFT code's and VASP's mean charges of an element differed by 0.01 e in the median, and by about 0.3 e at most, in perchlorates, where our DFT code's match a calculation with all the electrons."}, "notes": ["A Bader charge is not an oxidation state: in a salt it's usually smaller, and in an alloy it also counts how the atoms share the space.", "Our own script averages the atoms' charges, and gives any maximum of the density on a bond between two like atoms of a non-metal or metalloid to those atoms.", "The remaining notes are on the crystal's structure and ground state.", "In our tests on oxides, the gap in r²SCAN with a U missed measured ones by 0.5 eV on average, and was about as often too wide as too narrow.", "r²SCAN+U can choose the wrong magnetic order, or give one to a crystal that really has none.", "With a U, an order of the d orbitals can distort a crystal far more than it really does."], "structure": {"cell": {"a": 10.672, "b": 10.686, "c": 10.694, "alpha": 109.36, "beta": 109.54, "gamma": 109.45}, "sites": [["Ca", "2i", 0.1238, 0.2473, 0.3736], ["Ca", "2i", 0.1237, 0.375, 0.7495], ["Ca", "2i", 0.2503, 0.8739, 0.6253], ["Ca", "2i", 0.2514, 0.3759, 0.1256], ["Ca", "2i", 0.3754, 0.75, 0.1255], ["Ca", "2i", 0.3762, 0.126, 0.2513], ["Ge", "2i", 0.1247, 0.7498, 0.8753], ["Ge", "2i", 0.125, 0.8757, 0.251], ["Ge", "2i", 0.2503, 0.1247, 0.8753], ["Ge", "2i", 0.2498, 0.6252, 0.3752], ["Ge", "2i", 0.3751, 0.6248, 0.7496], ["Ge", "2i", 0.3757, 0.2502, 0.625], ["V", "1a", 0, 0, 0], ["V", "1b", 0, 0, 0.5], ["V", "1c", 0, 0.5, 0], ["V", "1d", 0.5, 0, 0], ["V", "1e", 0.5, 0.5, 0], ["V", "1f", 0.5, 0, 0.5], ["V", "1g", 0, 0.5, 0.5], ["V", "1h", 0.5, 0.5, 0.5], ["O", "2i", 0.0166, 0.2019, 0.1178], ["O", "2i", 0.0176, 0.3117, 0.8977], ["O", "2i", 0.0835, 0.701, 0.6858], ["O", "2i", 0.0847, 0.8834, 0.4003], ["O", "2i", 0.1002, 0.6191, 0.413], ["O", "2i", 0.1022, 0.9819, 0.688], ["O", "2i", 0.1183, 0.6016, 0.9168], ["O", "2i", 0.1206, 0.019, 0.2063], ["O", "2i", 0.1855, 0.4828, 0.6009], ["O", "2i", 0.1861, 0.2026, 0.5846], ["O", "2i", 0.2021, 0.1177, 0.0167], ["O", "2i", 0.202, 0.5839, 0.1855], ["O", "2i", 0.2966, 0.4826, 0.3816], ["O", "2i", 0.2985, 0.3141, 0.9159], ["O", "2i", 0.314, 0.8989, 0.0166], ["O", "2i", 0.3144, 0.9145, 0.2979], ["O", "2i", 0.3813, 0.5837, 0.8984], ["O", "2i", 0.3822, 0.2985, 0.4835], ["O", "2i", 0.4004, 0.0854, 0.8833], ["O", "2i", 0.3997, 0.8121, 0.5178], ["O", "2i", 0.4128, 0.8122, 0.795], ["O", "2i", 0.4146, 0.1001, 0.6168], ["O", "2i", 0.4816, 0.3811, 0.2944], ["O", "2i", 0.4818, 0.6022, 0.1873]], "relaxed_in": "r²SCAN+U (U = 1 eV on V)", "starting_structure": "a calculated one from the Materials Project"}, "values": {"mean_charges_e": {"Ca": 1.62, "Ge": 2.42, "V": 2.01, "O": -1.35}, "mean_basin_volumes_Å3": {"Ca": 11.2, "Ge": 7.9, "V": 7.9, "O": 13.5}}, "ground_state": {"method": "r²SCAN+U", "program": "our DFT code", "energy_above_hull_meV_per_atom": 0, "magnetic_order": "ferrimagnetic"}, "notes_on_the_results": {"notes": ["The remaining notes are on the crystal's structure and ground state.", "The crystal's structure is within 0.1 Å of space group Ia-3d.", "The crystal's relaxation began in space group Ia-3d with 80 atoms in the primitive cell, and didn't keep that symmetry.", "Its opposed V moments are equal, as in an antiferromagnet, and it counts as ferrimagnetic only because no symmetry relates their sites."]}, "run_times": {"this_property": ["Our DFT code, r²SCAN+U single point with Bader charges (80 atoms, 4×4×4 k-mesh, spin-polarised): 6.4 min on 32 vCPUs (Intel Xeon)."]}}